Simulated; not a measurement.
{"material": "amorphous Al₅₄Y₃₁Si₁₅ oxide", "nominal_atomic_percent": {"Al": 20.97, "O": 61.17, "Si": 5.83, "Y": 12.04}, "how_its_cells_were_made": "The learned potential PET-MAD-S 1.6 cooled 6 melts of about 101 atoms (starting temperature 3400 to 3900 K) at 74 to 86 K/ps, with its pressure corrected to DFT's, to 45% of their starting temperature, and then to 300 K in a few ps. VASP, in r²SCAN+rVV10 without spin, then relaxed each glass's atoms and volume at 0 K. Springs kept the hot anions from pairing. So fast a quench leaves more disorder than a real glass has, and the composition may really crystallise or unmix.", "cell": "Number 2 of 6. One cell's values scatter about the glass's.", "atoms_in_the_cell": {"Al": 22, "O": 63, "Si": 6, "Y": 12}, "structure": {"method": "A learned potential's quench, last relaxed in r²SCAN+rVV10 by our DFT code.", "cubic_cell_side_angstrom": 10.793, "positions_angstrom": {"Al": [[1.92, 5.63, 2.16], [10.16, 8.97, 4.6], [2.1, 9.9, 10.39], [0.51, 2.88, 2.2], [4.59, 0.21, 0.85], [7.5, 5.09, 4.69], [7.58, 6.8, 10.52], [2.08, 8.25, 2.18], [10.16, 6.59, 8.86], [6.31, 8.52, 1.48], [9.9, 6.16, 5.84], [2.48, 7.14, 8.48], [6.61, 6.38, 7.02], [4.18, 7.68, 0.02], [9.0, 9.4, 9.94], [3.65, 2.27, 2.51], [8.66, 2.38, 9.69], [8.08, 4.74, 8.29], [7.35, 4.03, 1.38], [4.59, 0.19, 4.29], [1.66, 6.39, 5.35], [8.61, 8.63, 7.19]], "O": [[6.95, 8.1, 7.0], [2.79, 8.39, 9.73], [4.11, 2.27, 0.83], [4.85, 9.55, 5.2], [9.01, 1.64, 6.44], [10.09, 2.16, 3.26], [9.99, 10.06, 3.1], [9.04, 7.94, 3.43], [3.16, 4.54, 1.3], [5.48, 5.06, 7.33], [2.01, 2.4, 3.03], [9.4, 9.86, 0.81], [8.74, 9.3, 5.59], [0.46, 4.57, 2.04], [8.25, 5.37, 0.56], [9.47, 9.7, 8.26], [7.16, 5.06, 2.92], [5.66, 4.38, 0.94], [5.72, 7.8, 2.97], [2.49, 7.33, 6.69], [3.44, 0.2, 10.34], [2.56, 5.68, 3.94], [2.29, 8.97, 3.74], [7.57, 3.11, 8.54], [6.09, 1.1, 4.6], [0.55, 10.16, 5.37], [4.21, 0.55, 2.58], [7.38, 9.87, 2.5], [4.81, 9.23, 0.82], [0.37, 1.76, 0.87], [0.54, 5.11, 6.11], [0.94, 2.48, 6.41], [2.33, 0.01, 7.55], [5.94, 0.52, 8.5], [8.46, 2.84, 0.55], [4.69, 3.17, 3.67], [7.18, 9.27, 9.91], [7.08, 3.38, 5.03], [6.34, 6.34, 5.15], [9.68, 7.2, 7.27], [8.16, 5.24, 6.55], [10.33, 2.23, 9.12], [6.22, 0.66, 0.38], [8.02, 7.83, 1.29], [1.07, 6.26, 8.93], [3.03, 0.78, 4.83], [9.28, 7.59, 9.95], [5.84, 7.07, 0.33], [9.73, 4.87, 8.78], [1.95, 2.48, 9.52], [7.01, 2.48, 2.51], [0.74, 0.03, 9.71], [3.27, 7.07, 1.5], [1.76, 9.72, 1.3], [4.6, 2.25, 6.74], [2.96, 4.4, 7.42], [7.24, 6.16, 8.84], [4.37, 3.76, 9.52], [0.2, 7.38, 5.01], [3.91, 6.28, 9.11], [0.8, 7.05, 2.05], [8.32, 0.66, 9.79], [9.28, 5.24, 4.4]], "Si": [[6.79, 0.05, 9.8], [4.24, 4.88, 8.3], [6.24, 2.56, 3.9], [0.72, 1.6, 10.09], [8.84, 9.07, 2.19], [4.29, 3.8, 0.36]], "Y": [[3.71, 1.35, 8.53], [0.04, 0.45, 7.26], [9.51, 6.1, 2.25], [1.3, 0.11, 3.29], [6.79, 1.81, 6.85], [5.02, 5.88, 2.74], [6.73, 8.56, 4.73], [9.93, 3.08, 5.23], [8.6, 1.04, 1.79], [2.98, 2.91, 5.54], [2.71, 9.47, 5.9], [0.9, 4.02, 8.16]]}}, "density": {"method": "The volume that VASP's r²SCAN+rVV10 gave after the learned potential's quench.", "known_error": "It was 4% from the measured density (root mean square) in 45 oxide glasses and dense films.", "g_per_cm3": 3.75}, "thermal_conductivity": {"method": "Calculated by the harmonic theory of Allen and Feldman, in r²SCAN+rVV10 without spin, by our plane-wave PAW DFT code. That relaxed the cell's atoms again at its volume, to 0.003 eV/Å, and found its force constants by perturbation theory, at 500 eV and Γ. They were interpolated to 4×4×4 wavevectors, with the long-ranged forces of the Born charges. A mode's diffusivity sums its couplings to the others by the heat flux, and we gave that sum's delta function a Gaussian's standard deviation of 1.3 meV, which is four spacings of the lower half of the modes. The modes have Bose–Einstein statistics, and the structure is frozen at every temperature. Anharmonicity, the long free paths of sound waves, any electrons' heat and a film's interfaces are left out.", "known_error": "It usually reads low, and it failed its check on films. For about 55 bulk oxide glasses at room temperature, it gave a median 0.8 of the measured value, and 0.65 to 1.1 for eight in ten. About a quarter of those were measured as diffusivities, which we multiplied by our own heat capacities. For 19 oxide and nitride films the median was 0.8 too, but that range was 0.5 to 1.6, and it predicted the changes between one laboratory's films no better than assuming none. In–Zn and In–Ga–Zn oxides read 0.45 to 0.75, and no oxide of Hf or Zr could be checked. Other temperatures are nearly unchecked, and the cold values can be much lower still, as Si₃N₄'s was at 100 K.", "at_300_k_w_per_m_k": 1.03, "along_x_y_and_z_at_300_k_w_per_m_k": [0.999, 1.0, 1.09], "by_temperature_w_per_m_k": {"100 K": 0.465, "150 K": 0.679, "200 K": 0.835, "250 K": 0.948, "300 K": 1.03, "400 K": 1.14, "500 K": 1.2, "600 K": 1.23}}, "dielectric_response": {"method": "Perturbation theory in r²SCAN+rVV10 by our DFT code, on a shifted 2×2×2 mesh, with the ions' part from the harmonic modes at Γ. One soft mode can dominate that part in a cell.", "known_error": "These weren't themselves checked against measurements. In 356 oxide cells both constants were a median 2% above those of a method in VASP, whose static constant erred by about 25% against measured oxides. That one was 1.6 to 1.8 times too high for five of nine films with much La or Zr, and only 0.4 to 0.6 of the four highest measured constants, those of Nb₂O₅, SrTa₂O₆, LaLuO₃ and a bismuth borate.", "electronic_dielectric_constant": 3.06, "static_dielectric_constant": 10.7, "mean_born_charges_e": {"Al": 2.75, "O": -1.95, "Si": 3.18, "Y": 3.62}}, "run_times": ["r²SCAN+rVV10 relaxation, perturbation theory with a field and Allen–Feldman sums in our DFT code (103 atoms): 417 s on 16 vCPUs (AMD EPYC)."]}